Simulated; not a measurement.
{"formula": "CuCoMnTe3", "space_group": "P2_1/m", "property": "one free layer's structure and bands, and the energy to peel it off the crystal", "method": {"name": "r²SCAN+rVV10", "program": "dft", "known_error": "Layers with moments or a Hubbard U are all but untested against measurement, and in our tests of r²SCAN+rVV10 on others its exfoliation energies lay within the wide scatter of measurements for three crystals and 35% under the one measurement for a fourth, and of gapless layers only graphene has been compared, whose work function it put 0.3 eV too low."}, "notes": ["The layer's values leave out spin–orbit coupling.", "The free layer keeps the order of spins that it has within the crystal, and no other was tried.", "r²SCAN can give a metal moments that the real one lacks, so the layer's may be false, and so may the bands that it has with them.", "The shortest contact between the crystal's layers is Te–Te.", "The layer was relaxed with about 14 Å of vacuum between its images, keeping its symmetry, and wasn't tested for distortions or unstable vibrations. Its cell is converged to about 0.3% by its stress, with any steps made between relaxations in fixed cells.", "The space group and the ground state are the bulk crystal's, as are the sizes of the errors in the later notes, though their warnings about the method hold for the layer too.", "The remaining notes are on the crystal's structure and ground state.", "r²SCAN+rVV10 can give a metal moments that are too large, or that the real one lacks, and can choose the wrong order."], "values": {"exfoliation_energy_meV_per_Å2": 21.1, "exfoliation_energy_meV_per_atom": 73, "layer_band_gap_eV": 0.0, "layer_states_at_fermi_level_per_eV_per_atom": 0.29, "layer_work_function_eV": 4.9, "layer_magnetic_order": "ferrimagnetic", "layer_net_moment_μB_per_formula_unit": 1.63, "layer_thickness_between_outermost_nuclei_Å": 3.73, "layer_strain_when_freed_percent": {"least": -0.2, "greatest": 0.2}, "layer_spacing_in_the_crystal_Å": 6.85, "shortest_contact_between_layers_Å": 3.84}, "structure": {"free_layer": {"layer_group_in_its_standard_setting": "p2_1/m11", "cell": {"a": 3.78, "b": 10.972, "gamma": 90.0}, "columns": ["element", "x", "y", "height_Å", "moment_within_its_sphere_μB"], "atoms": [["Cu", 0.25, 0.9181, -0.003, 0.02], ["Cu", 0.75, 0.0819, 0.003, 0.02], ["Co", 0.75, 0.463, -0.723, 1.92], ["Co", 0.25, 0.537, 0.723, 1.92], ["Mn", 0.75, 0.7087, -0.187, -3.91], ["Mn", 0.25, 0.2913, 0.187, -3.91], ["Te", 0.25, 0.5823, -1.864, 0.11], ["Te", 0.75, 0.2556, -1.777, 0.11], ["Te", 0.75, 0.9057, -1.76, 0.04], ["Te", 0.25, 0.0943, 1.76, 0.04], ["Te", 0.25, 0.7444, 1.777, 0.11], ["Te", 0.75, 0.4177, 1.864, 0.11]], "relaxed_in": "r²SCAN+rVV10"}, "bulk_crystal": {"cell": {"a": 7.623, "b": 3.786, "c": 10.237, "beta": 105.97}, "sites": [["Cu", "2e", 0.087, 0.25, 0.0828], ["Co", "2e", 0.5378, 0.25, 0.4319], ["Mn", "2e", 0.7212, 0.25, 0.7021], ["Te", "2e", 0.0795, 0.25, 0.8275], ["Te", "2e", 0.2284, 0.25, 0.4982], ["Te", "2e", 0.4425, 0.25, 0.1758]], "relaxed_in": "r²SCAN+rVV10", "starting_structure": "a calculated one from the Open Quantum Materials Database"}}, "ground_state": {"method": "r²SCAN+rVV10", "program": "dft", "energy_above_hull_meV_per_atom": 78, "magnetic_order": "ferrimagnetic"}, "run_times": {"this_property": ["r²SCAN+rVV10 single point, 11 runs (12 atoms, spin-polarised): from 19 s (75 k-points, cell with vacuum) to 5.9 min (750 k-points) on 16 vCPUs, summing to 17 min.", "r²SCAN+rVV10 relaxation in a fixed cell, 4 runs (12 atoms, 75 k-points, spin-polarised, cell with vacuum): from 28 s to 44 s (both of those: 5 steps) on 16 vCPUs (AMD EPYC), summing to 2.4 min.", "r²SCAN+rVV10 single point with band energies (12 atoms, 75 k-points, bands at 118 k-points, spin-polarised, cell with vacuum): 3.0 min on 16 vCPUs (Intel Xeon).", "Together these used 6.0 vCPU-hours."]}}